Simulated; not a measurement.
{"formula": "AgInGeSe4", "space_group": "I-4", "property": "lattice thermal conductivity", "of": {"temperature_K": 600}, "method": {"name": "the phonons' Boltzmann equation with three-phonon, four-phonon and isotope scattering, and wave-like tunnelling between branches, on forces from r²SCAN+rVV10", "program": "The DFT code, phono3py 4.13 and FourPhonon 1.3, with our own scripts for the force constants", "known_error": "In our test of r²SCAN near 300 K on 7 crystals with such strongly damped phonons, it was typically a factor of 1.4 from the measured value, and mostly too low."}, "notes": ["The crystal is taken as perfectly ordered, and any mixing of its elements on one kind of site, as in a solid solution, would usually lower the conductivity, and greatly if their masses differ widely.", "The conductivity is a mean over directions, for the perfect lattice as it is at 0 K, whether or not that survives to this temperature.", "The force constants were fitted to the forces in 206 randomly displaced supercells, with Born charges found by perturbation theory with r²SCAN.", "The strongest bonds set the cubic forces' share, which says little of a loosely held atom.", "The carriers' medians are weighted by the heat that each mode carries, and that of the free path needn't be the product of the other two. These medians follow whichever modes still carry the heat, so more scattering can raise them.", "Branches are counted from the lowest at each wavevector.", "The phonons' mesh has 1,694 wavevectors, and a listed mode's share of the heat is that of all its equivalent wavevectors together. The modes nearest Γ also stand for the longer waves that the mesh misses, so their shares, and those of the lowest frequencies, depend on the mesh. The four-phonon rates are sampled at random, so the lifetime and share of a mode that is scattered mostly that way can be far off.", "Tunnelling between branches is in the conductivity, and is left out of the shares of the heat and of the medians.", "Wavevectors q are in the reciprocal axes of the conventional cell.", "The remaining notes are on the crystal's structure and ground state.", "r²SCAN+rVV10 puts Cu's and Ag's filled d levels too high, so such a compound's gap is typically 0.6 to 1.1 eV too narrow, and can close."], "caution": "Some of these results are doubtful; see the notes after them.", "structure": {"cell": {"a": 5.772, "c": 10.904}, "sites": [["Ag", "2a", 0, 0, 0], ["In", "2c", 0, 0.5, 0.25], ["Ge", "2b", 0, 0, 0.5], ["Se", "8g", 0.2012, 0.2572, 0.6324]], "relaxed_in": "r²SCAN+rVV10", "starting_structure": "a calculated one from the Materials Project"}, "values": {"conductivity_W_per_m_K": 1.1, "conductivity_by_axis_W_per_m_K": {"a": 1.1, "b": 1.1, "c": 1.0}, "isotopically_pure_conductivity_W_per_m_K": 1.1, "conductivity_in_100_nm_grains_W_per_m_K": 0.76, "conductivity_by_axis_within_one_100_nm_grain_W_per_m_K": {"a": 0.79, "b": 0.79, "c": 0.69}, "frequency_below_which_heat_is_carried_in_100_nm_grains_cm-1": {"50%": 29, "90%": 58}, "percent_of_heat_by_the_lowest_three_branches_in_100_nm_grains": 85, "lattice_thermal_diffusivity_mm2_per_s": 0.68, "isochoric_heat_capacity_MJ_per_m3_K": 1.58, "heat_carriers": {"median_free_path_nm": 38, "median_speed_km_per_s": 1.8, "median_lifetime_ps": 21, "percent_of_heat_capacity_that_carries_half_the_heat": 0.47}, "frequency_below_which_heat_is_carried_cm-1": {"50%": 24, "90%": 50}, "percent_of_heat_by_frequency_cm-1": {"0 to 10": 7, "10 to 20": 28, "20 to 30": 30, "30 to 40": 19, "40 to 50": 6, "50 to 60": 3, "60 to 70": 2, "over 70": 5}, "percent_of_heat_by_branch": {"1": 36, "2": 28, "3": 26, "4": 2, "5": 2, "6": 2, "7 to 21": 5}, "modes_that_carry_the_most_heat": [{"branch": 3, "at": "q = (1/11, 0, 1/7)", "equivalent_wavevectors": 8, "frequency_cm-1": 23, "speed_km_per_s": 3.2, "lifetime_ps": 30, "percent_of_heat": 5.3}, {"branch": 3, "at": "q = (1/11, 0, 0)", "equivalent_wavevectors": 4, "frequency_cm-1": 16, "speed_km_per_s": 3.0, "lifetime_ps": 44, "percent_of_heat": 4.5}, {"branch": 1, "at": "q = (1/11, 0, 0)", "equivalent_wavevectors": 4, "frequency_cm-1": 11, "speed_km_per_s": 2.1, "lifetime_ps": 73, "percent_of_heat": 3.6}, {"branch": 1, "at": "q = (1/11, 0, 1/7)", "equivalent_wavevectors": 8, "frequency_cm-1": 10, "speed_km_per_s": 1.5, "lifetime_ps": 94, "percent_of_heat": 3.5}, {"branch": 3, "at": "q = (0, 0, 1/7)", "equivalent_wavevectors": 2, "frequency_cm-1": 13, "speed_km_per_s": 3.0, "lifetime_ps": 87, "percent_of_heat": 3.3}, {"branch": 3, "at": "q = (1/11, 1/11, 0)", "equivalent_wavevectors": 4, "frequency_cm-1": 25, "speed_km_per_s": 3.1, "lifetime_ps": 26, "percent_of_heat": 2.3}, {"branch": 2, "at": "q = (1/11, 0, 0)", "equivalent_wavevectors": 4, "frequency_cm-1": 11, "speed_km_per_s": 2.0, "lifetime_ps": 51, "percent_of_heat": 2.3}, {"branch": 2, "at": "q = (1/11, 0, 1/7)", "equivalent_wavevectors": 8, "frequency_cm-1": 15, "speed_km_per_s": 2.1, "lifetime_ps": 26, "percent_of_heat": 2.1}], "heat_capacity_weighted_anharmonic_linewidth_percent_of_frequency": 4.9, "that_linewidth_without_four_phonon_scattering_percent": 2.8, "cubic_forces_at_classical_thermal_displacements_percent_of_harmonic": 28, "four_phonon_percent_of_heat_carrying_phonons_scattering": 24, "tunnelling_percent_of_conductivity": 9}, "ground_state": {"method": "r²SCAN+rVV10", "program": "dft", "energy_above_hull_meV_per_atom": 0, "magnetic_order": "none"}, "notes_on_the_results": {"notes": ["The conductivity would be 32% higher without four-phonon scattering, and unchanged in the relaxation-time approximation.", "Our own correction for the longest sound waves, which phono3py's mesh samples poorly, gives 13% of the conductivity.", "The grains' walls are taken to scatter every phonon. The conductivity in grains includes 0.10 W/(m K) of tunnelling, which was calculated again with the walls' scattering added to the modes' widths. The values by axis within one grain include tunnelling.", "Tunnelling isn't calculated again for the mean values without four-phonon scattering and with one isotope of each element, but is held at 0.10 W/(m K).", "By the fitted force constants, the lowest optical mode at Γ is 46 cm⁻¹, moving the atoms mostly perpendicular to c, with 45% of its kinetic energy on Ag, 38% on Se and 18% on In; and the lowest mode of the waves that double the cell, at q = (1/2, 0, 1/2), is 36 cm⁻¹, with 40% of its kinetic energy on Se, 33% on Ag and 20% on In. Under 40 cm⁻¹ the fit can be off by tens of cm⁻¹, and can hide a weak instability. A mode can be low because its atoms are heavy, so these shares needn't show which atom is held most loosely.", "At 600 K its phonons are strongly damped. Heat then also shifts their frequencies, which is left out, and can change the value by a third or more.", "A separate calculation of its harmonic spectrum, by frozen waves, found no imaginary mode at its own wavevectors."]}, "run_times": {"this_property": ["Drawing of randomly displaced supercells: 2 s on 4 vCPUs (AMD EPYC).", "r²SCAN+rVV10 single point, 154 runs: from 6 s (28 atoms, 9 k-points) to 24 s (35 atoms, 16 k-points) on 16 vCPUs (AMD EPYC), summing to 29 min.", "r²SCAN+rVV10 single point, 56 runs: from 16 s (21 atoms, 9 k-points) to 29 s (28 atoms, 2×2×2 k-mesh) on 4 vCPUs (AMD EPYC), summing to 19 min.", "r²SCAN DFPT permittivity and Born charges with their ground state (7 atoms, 128 k-points, 432-point k-mesh for the density and further k-points of its own for the field's response): 40 s on 16 vCPUs (AMD EPYC).", "phono3py and FourPhonon, phonon Boltzmann transport with three-phonon scattering and randomly sampled four-phonon processes, after a fit of force constants to given forces (7 atoms, 1,694 three-phonon q-points): 5.4 min on 16 vCPUs (Intel Xeon).", "Together these used 11 vCPU-hours."]}}